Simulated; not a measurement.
{"formula": "Y6Fe2Cu", "space_group": "Immm", "property": "relaxed structure and formation energy", "method": {"name": "r²SCAN", "program": "dft", "known_error": "On magnetic metals in our tests, it missed measured formation enthalpies by 0.08 eV per atom and volumes by 2% on average. Its competing phases and elements may have used any of our builds. Put on one zero, their energies agreed within 0.13 meV per atom in nine of ten, but about one magnetic run in fifty ended in another state."}, "notes": ["A learned potential took the relaxation's first steps, and DFT finished it. No distortion of lower symmetry was looked for, except any that an order of spins or orbitals brings, so the crystal may be unstable against one.", "The hull is built from a list of measured and predicted phases of these elements, in the same method. Most of those were relaxed by a learned potential and then loosely by DFT, which in a few left the potential's cell as it was.", "In our tests the cohesive energies of 22 transition metals missed by 0.4 eV per atom on average, and a compound carries its elements' errors in proportion.", "The states at the Fermi level are averaged over about 0.1 eV.", "A label such as Y1 counts that element's sites, in the structure's order.", "The formation energy is relative to hcp Y (ferromagnetic in r²SCAN, unlike the real metal; the moments lower that metal by about 40 meV per Y atom), ferromagnetic bcc Fe and fcc Cu.", "Our list of phases has no other structure of this formula, so none was compared.", "r²SCAN puts the magnetic metals Cr, Fe and Co too low in energy beside many of their compounds, so one that has been made can seem unstable, most of all where that element is among its competing phases. In our tests, the formation energies of CoSb, Co₂P, Zr₂Co, HfCo₂, FeGe, FeSi and Cr₃Si lay about 0.1 to 0.2 eV per atom above measured ones, but those of Pt's alloys with Cr or Fe (CrPt₃, FePt, FePt₃ and Fe₃Pt) lay about as far below.", "r²SCAN can give a metal moments that are too large, or that the real one lacks, and can choose the wrong order."], "caution": "Some of these results are doubtful; see the notes after them.", "structure": {"cell": {"a": 9.405, "b": 9.7, "c": 9.889}, "sites": [["Y", "8l", 0, 0.1987, 0.1822], ["Y", "8m", 0.3082, 0, 0.2463], ["Y", "8n", 0.3211, 0.2666, 0], ["Fe", "4e", 0.1245, 0, 0], ["Fe", "4i", 0, 0, 0.3904], ["Cu", "2b", 0, 0.5, 0.5], ["Cu", "2d", 0.5, 0, 0.5]], "relaxed_in": "r²SCAN", "before_relaxation": {"source": "a calculated one from the Alexandria database", "space_group": "Immm", "cell": {"a": 9.463, "b": 9.464, "c": 9.874}, "sites": [["Y", "8l", 0, 0.2026, 0.1854], ["Y", "8m", 0.2989, 0, 0.2222], ["Y", "8n", 0.3147, 0.2867, 0], ["Fe", "4e", 0.1161, 0, 0], ["Fe", "4i", 0, 0, 0.3913], ["Cu", "2b", 0, 0.5, 0.5], ["Cu", "2d", 0.5, 0, 0.5]]}}, "values": {"formation_energy_eV_per_atom": 0.041, "energy_above_hull_meV_per_atom": 100, "cohesive_energy_eV_per_atom": 4.17, "band_gap_eV": 0.0, "states_at_fermi_level_per_eV_per_atom": 0.99, "unenhanced_sommerfeld_coefficient_mJ_per_K2_per_mol_of_atoms": 2.33, "density_g_per_cm3": 5.22, "volume_Å3_per_atom": 25.06, "magnetic_order": "antiferromagnetic", "kind_of_order_is_decided_in_this_method": true, "net_moment_μB_per_formula_unit": 0.0, "dimensions_of_bonding": 3, "is_polar": false, "nearest_neighbours_Å": {"Fe–Fe": 2.17, "Y–Fe": 2.82, "Y–Cu": 3.03}, "neighbours": {"Y1": "3 Fe (1 at 2.82 and 2 at 2.89 Å), 1 Cu at 3.43 Å and 9 Y at 3.51 to 3.60 Å", "Y2": "2 Fe at 2.99 and 3.23 Å, 2 Cu at 3.03 and 3.09 Å and 9 Y at 3.51 to 3.61 Å", "Y3": "3 Fe (2 at 3.02 and 1 at 3.18 Å), 2 Cu at 3.09 and 3.77 Å and 9 Y at 3.37 to 3.59 Å", "Fe1": "1 Fe at 2.34 Å, 8 Y (4 at 2.89, 2 at 2.99 and 2 at 3.18 Å) and 1 Cu at 3.53 Å", "Fe2": "1 Fe at 2.17 Å and 8 Y (2 at 2.82, 4 at 3.02 and 2 at 3.23 Å)", "Cu1": "8 Y (4 at 3.03 and 4 at 3.09 Å) and 2 Fe at 3.53 Å", "Cu2": "12 Y (4 at 3.09, 4 at 3.43 and 4 at 3.77 Å) [distorted icosahedron]"}, "lowest_mixture_of_other_formulas": [{"formula": "Y", "share_of_atoms": 0.498}, {"formula": "Y6Fe23", "space_group": "Fm-3m", "share_of_atoms": 0.28, "formation_energy_eV_per_atom": -0.017, "structure_is_from": "the Materials Project"}, {"formula": "YCu", "space_group": "Pnma", "share_of_atoms": 0.222, "formation_energy_eV_per_atom": -0.242, "structure_is_from": "the Materials Project"}], "energy_above_that_mixture_meV_per_atom": 100}, "notes_on_the_results": {"notes": ["Against the structure on which the magnetic orders were first compared, the lowest one's relaxation strains the crystal by up to 2.5% and shifts atoms by up to 0.07 Å."]}, "run_times": {"relaxation_and_ground_state": ["The learned potential PET-OMat, first guess at the structure, which DFT may not use (18 atoms): 10 s on 4 vCPUs (AMD EPYC).", "r²SCAN single point, 2 runs (18 atoms): 18 s (96 k-points, light settings) and 51 s (3×3×3 k-mesh, spin-polarised) on 4 vCPUs (Intel Xeon).", "r²SCAN single point, 28 runs (spin-polarised): from 13 s to 3.8 min (both of those: 18 atoms, 96 k-points, light settings) on 16 vCPUs, summing to 31 min.", "r²SCAN relaxation, 2 runs (spin-polarised): 82 s (18 atoms, 96 k-points, 11 steps) and 3.3 min (36 atoms, 54 k-points, 6 steps) on 16 vCPUs.", "r²SCAN single point with band energies (36 atoms, 96 k-points, bands at 84 k-points, spin-polarised): 1.8 min on 16 vCPUs (AMD EPYC).", "Together these used 10 vCPU-hours."]}}